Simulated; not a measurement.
{"formula": "HfTi2C3", "space_group": "Immm", "property": "plasma frequency and Fermi velocity", "method": {"name": "r²SCAN", "program": "The DFT code and BoltzTraP2 26.3.1", "known_error": "In our tests on 28 metals, its plasma frequencies missed the measured ones by 13% in the median and were mostly too high, most of all in the magnets Fe and FeSn, at 1.7 and 2.6 times the measured."}, "notes": ["BoltzTraP2 interpolated the bands from 454 irreducible k-points. The sums over the Fermi surface are at 300 K, without spin–orbit coupling. The plasma frequency is Drude's, unscreened. All electrons are taken to have one mean free path λ, which isn't calculated. Correlations that make electrons heavier are left out."], "structure": {"cell": {"a": 3.142, "b": 4.451, "c": 9.411}, "sites": [["Hf", "2a", 0, 0, 0], ["Ti", "4i", 0, 0, 0.3326], ["C", "2d", 0.5, 0, 0.5], ["C", "4j", 0.5, 0, 0.173]], "relaxed_in": "r²SCAN", "starting_structure": "a calculated one from the Alexandria database"}, "values": {"plasma_frequency_eV": 3.64, "rms_fermi_velocity_1e5_m_per_s": 6.52, "resistivity_times_mean_free_path_1e-16_ohm_m2": 25.4, "lowest_plasma_frequency_eV": 3.62, "highest_plasma_frequency_eV": 3.66, "resistivity_times_mean_free_path_along_best_axis_1e-16_ohm_m2": 24.9, "resistivity_times_mean_free_path_along_worst_axis_1e-16_ohm_m2": 25.8}, "ground_state": {"method": "r²SCAN", "program": "dft", "energy_above_hull_meV_per_atom": 49, "magnetic_order": "none"}, "notes_on_the_results": {"notes": ["The plasma frequency is 3.66 eV along c, 3.64 along b and 3.62 along a, with a root mean square of 3.64. On their own k-mesh, these sums have 0.13 states per eV and atom at the Fermi level.", "The resistivity times λ is 24.9 × 10⁻¹⁶ Ω m² along c, 25.7 along a and 25.8 along b, with a harmonic mean of 25.4."]}, "run_times": {"this_property": ["r²SCAN single point with band energies, 3 runs (6 atoms, 648 k-points): from 14 s (bands at 320 k-points) to 28 s (bands at 454 k-points) on 4 vCPUs (Intel Xeon), summing to 58 s.", "BoltzTraP2, band interpolation and Boltzmann transport, 2 runs (6 atoms, 5 bands): 9 s (192 irreducible k-points) and 10 s (454 irreducible k-points) on 4 vCPUs (Intel Xeon).", "Together these used 5.1 vCPU-minutes."]}}